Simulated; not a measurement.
{"formula": "BaPtSb", "space_group": "I4_1md", "property": "orbital make-up of the electronic states", "method": {"name": "r²SCAN+rVV10, with Löwdin's projections of the states", "program": "our DFT code", "known_error": "In our tests on 61 crystals, our DFT code and VASP agreed within 0.05 eV on a centre and 1 point on a share nine times in ten, but another choice of orbitals often changes a share by 10 to 60% of itself, and typically moves a centre by 0.1 eV, or by 0.3 for an early metal's d and 0.7 for a metal's p."}, "notes": ["Our DFT code projects the states on free atoms' orbitals, made orthogonal by Löwdin's method, and our own script averages over energy, so counts and shares are approximate.", "A shell's centre is the mean energy of the middle 80% of its filled states, over all its element's atoms, and its marks are the means around their 10% and 90% points. Its count includes its share of the bonds, so a formally empty shell has one too.", "Energies are from the Fermi level, and states are counted down to −12 eV, or −17 for Ba 5p, Sb 5s and Sb 5p. A shell may have gaps between its marks, so its centre is a mean and needn't be a level. Weight in a distant band can pull a mark far out, and the centre too.", "Densities of states are of both spins, and are converged to about 5%, except beside narrow peaks and in dips. Those at the Fermi level are averaged over about 0.1 eV, so beside a steep edge they take in its tail.", "The rest of the states lies in shells that aren't named, such as most elements' outer s, or in no orbital, as between the atoms. Most metals' empty p shells aren't projected on, so their neighbours' counts and shares take in part of that weight.", "The empty d shell of Ba is projected on for the shares, and not for the counts.", "The d shell of Ba is wide enough to take in part of the neighbours' states, so its weight at the Fermi level can be too high.", "These states are calculated without spin–orbit coupling, which would split Ba 5p, Pt 5d and Sb 5p."], "values": {"filled_shells": {"Ba 5p": {"electrons_per_atom": 6.0, "centre_eV": -13.24, "lower_mark_eV": -13.5, "upper_mark_eV": -12.5}, "Pt 5d": {"electrons_per_atom": 9.3, "centre_eV": -2.83, "lower_mark_eV": -4.2, "upper_mark_eV": -1.5}, "Sb 5s": {"electrons_per_atom": 1.7, "centre_eV": -9.4, "lower_mark_eV": -10.5, "upper_mark_eV": -5.1}, "Sb 5p": {"electrons_per_atom": 4.0, "centre_eV": -2.67, "lower_mark_eV": -5.1, "upper_mark_eV": -0.5}}, "states_at_the_fermi_level_per_eV_per_atom": 0.49, "mean_states_per_eV_per_atom_in_ranges_from_the_fermi_level": {"−1.5 to 0 eV": 0.68, "−0.3 to 0 eV": 0.56, "0 to 0.3 eV": 0.45, "0 to 1.5 eV": 0.36}, "shares_at_the_fermi_level_percent": {"Sb 5p": 46, "Pt 5d": 26, "Ba 5d": 20, "Sb 5s": 1, "the rest": 8}, "states_at_the_fermi_level_per_eV_per_atom_of_its_element": {"Ba 5d": 0.29, "Pt 5d": 0.38, "Sb 5s": 0.017, "Sb 5p": 0.67}}, "structure": {"cell": {"a": 4.659, "c": 15.854}, "sites": [["Ba", "4a", 0, 0, 0], ["Pt", "4a", 0, 0, 0.414], ["Sb", "4a", 0, 0, 0.5814]], "relaxed_in": "r²SCAN+rVV10", "starting_structure": "a calculated one from the Alexandria database"}, "ground_state": {"method": "r²SCAN+rVV10", "program": "our DFT code", "energy_above_hull_meV_per_atom": 0, "magnetic_order": "none"}, "notes_on_the_results": {"notes": ["Within 1.5 eV of the Fermi level the density of states, per eV and atom and averaged over about 0.1 eV, is highest (1.16) at −0.95 eV. It stays above half of that from −1.38 to −0.63 eV. Within 1.5 eV of the Fermi level it is lowest (0.18) at +0.85 eV."]}, "run_times": {"this_property": ["Our DFT code, r²SCAN+rVV10 single point with density of states, 2 runs (6 atoms, 8×8×8 k-mesh, 15×15×15 k-mesh for the density of states): 32 to 46 s each on 16 vCPUs.", "Of these, the runs added for the analysis of the shells (methods run: r²SCAN+rVV10) used 12 vCPU-minutes.", "Of these, the runs added for the analysis of the Fermi level (methods run: r²SCAN+rVV10) used 8.5 vCPU-minutes.", "A calculation may also rest on runs that weren't added for it."]}}